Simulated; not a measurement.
{"formula": "SrIr4In8", "space_group": "I4/mmm", "property": "electric field gradients and quadrupole couplings", "method": {"name": "r²SCAN", "program": "dft", "known_error": "These runs use's own PAW data, which differ from the ground state's."}, "notes": ["The gradients are for atoms at rest. Vzz is the tensor's principal value of largest size. A coupling is the size of eQVzz/h, for the isotope's tabulated quadrupole moment Q (Stone, IAEA, INDC(NDS)-0833, 2021). A site's number counts its element's sites in the structure's order.", "Spin–orbit coupling is left out, which can move the gradients at and beside Ir and In. In our tests it moved some heavy elements' by next to nothing, and Bi's in Bi₂Se₃ by over half.", "At Sr, In1 and In2, a coarser mesh of k-points may change the gradient by up to a quarter, or by 0.04 × 10²¹ V/m² where it is small."], "values": {"sites": {"Sr": {"Vzz_1e21_V_per_m2": 3.48, "asymmetry": 0.0, "isotope": "87Sr", "quadrupole_coupling_size_MHz": 25.7, "highest_NQR_line_MHz": 4.28}, "Ir": {"Vzz_1e21_V_per_m2": -10.9, "asymmetry": 0.07, "Vzz_axis": "at 70° to its shortest bond (to In)", "isotope": "191Ir", "quadrupole_coupling_size_MHz": 215, "highest_NQR_line_MHz": 108}, "In1": {"Vzz_1e21_V_per_m2": -10.4, "asymmetry": 0.74, "isotope": "115In", "quadrupole_coupling_size_MHz": 194, "highest_NQR_line_MHz": 30.9}, "In2": {"Vzz_1e21_V_per_m2": 16.4, "asymmetry": 0.63, "isotope": "115In", "quadrupole_coupling_size_MHz": 306, "highest_NQR_line_MHz": 49.4}}}, "structure": {"cell": {"a": 9.467, "c": 5.834}, "sites": [["Sr", "2a", 0, 0, 0], ["Ir", "8f", 0.25, 0.25, 0.25], ["In", "8i", 0.3371, 0, 0], ["In", "8j", 0.2764, 0.5, 0]], "relaxed_in": "r²SCAN", "starting_structure": "a calculated one from the Alexandria database"}, "ground_state": {"method": "r²SCAN", "program": "dft", "energy_above_hull_meV_per_atom": 84, "magnetic_order": "none"}, "notes_on_the_results": {"notes": ["Among the atoms of Ir, Vzz lies along 4 different directions.", "By Löwdin's projections in the DFT code, Ir's d orbitals hold 8.22 electrons, and dxy + dx²−y² − (dxz + dyz)/2 − dz² is +0.10, with z along the axis of Vzz. These counts move charge from anions to cations, so they compare only between sites with like neighbours, and to about 0.03 electron. A positive imbalance makes Vzz more positive, but uneven p orbitals, which aren't counted, often outweigh it.", "The gradient at Ir is less sure than the known error says."]}, "run_times": {"this_property": ["r²SCAN single point with electric field gradients (13 atoms, 768 k-points): 73 s on 4 vCPUs (Intel Xeon).", "r²SCAN single point with electric field gradients on a coarser k-mesh as a check (13 atoms, 360 k-points): 91 s on 4 vCPUs (Intel Xeon).", "r²SCAN single point (13 atoms, 360 k-points): 35 s on 4 vCPUs (Intel Xeon).", "Together these used 13 vCPU-minutes."]}}